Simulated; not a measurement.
{"formula": "Sr2Ca2Mn3TiO12", "space_group": "Pm", "property": "magnetic ground state among collinear orders", "method": {"name": "r²SCAN+U (U = 1.7 eV on Mn and 1.4 eV on Ti)", "program": "dft", "known_error": "On oxides and halides with a U in our tests, it told rightly whether a magnet has a net moment or is an antiferromagnet in 158 of 184, missed measured ordered moments by 0.3 μB on average, and gave an order to 10 of 11 that really have none. Its competing phases and elements may have used any of our builds. Put on one zero, their energies agreed within 0.13 meV per atom in nine of ten, but about one magnetic run in fifty ended in another state."}, "notes": ["The moments are spins alone, and a site's is that within a sphere whose radius is about 0.4 of its atom's shortest bond.", "A label such as Mn1 counts that element's sites, in the structure's order.", "In our tests on oxides, the gap in r²SCAN with a U missed measured ones by 0.5 eV on average, and was about as often too wide as too narrow."], "caution": "Some of these results are doubtful; see the notes after them.", "values": {"magnetic_order": "antiferromagnetic", "kind_of_order_is_decided_in_this_method": true, "net_moment_μB_per_formula_unit": 0.0, "site_moments_μB": {"Mn1": [2.52, -2.52], "Mn2": [2.54, -2.54], "Mn3": [2.53, -2.53]}, "list_of_orders": [{"order": "spins opposed in all of the Mn1–Mn2 pairs at 3.76 Å, all of the Mn1–Mn1 pairs at 3.78 Å, all of the Mn3–Mn3 pairs at 3.79 Å, all of the Mn2–Mn3 pairs at 3.80 Å and all of the Mn1–Mn2 pairs at 3.82 Å", "energy_meV_per_magnetic_atom": -24}, {"order": "spins opposed in none of the Mn1–Mn2 pairs at 3.76 Å, all of the Mn1–Mn1 pairs at 3.78 Å, all of the Mn3–Mn3 pairs at 3.79 Å, all of the Mn2–Mn3 pairs at 3.80 Å and none of the Mn1–Mn2 pairs at 3.82 Å", "energy_meV_per_magnetic_atom": -24}, {"order": "spins opposed in none of the Mn1–Mn2 pairs at 3.76 Å, all of the Mn1–Mn1 pairs at 3.78 Å, all of the Mn3–Mn3 pairs at 3.79 Å, all of the Mn2–Mn3 pairs at 3.80 Å and all of the Mn1–Mn2 pairs at 3.82 Å", "energy_meV_per_magnetic_atom": -24}, {"order": "the ground state's order (spins opposed in all of the Mn1–Mn2 pairs at 3.76 Å, all of the Mn1–Mn1 pairs at 3.78 Å, all of the Mn3–Mn3 pairs at 3.79 Å, all of the Mn2–Mn3 pairs at 3.80 Å and none of the Mn1–Mn2 pairs at 3.82 Å)", "energy_meV_per_magnetic_atom": -23}, {"order": "parallel spins", "energy_meV_per_magnetic_atom": 0}]}, "structure": {"cell": {"a": 7.58, "b": 7.583, "c": 7.582, "beta": 90.05}, "sites": [["Sr", "1a", 0.0003, 0, 0.0001], ["Sr", "1a", 0.5037, 0, 0.5072], ["Sr", "1b", -0.0123, 0.5, -0.0005], ["Sr", "1b", 0.4829, 0.5, 0.0015], ["Ca", "1a", 0.0154, 0, 0.5047], ["Ca", "1a", 0.4929, 0, 1.0009], ["Ca", "1b", -0.0017, 0.5, 0.5073], ["Ca", "1b", 0.4864, 0.5, 0.5083], ["Mn", "2c", 0.2457, 0.2508, 0.2558], ["Mn", "2c", 0.2452, 0.2504, 0.7515], ["Mn", "2c", 0.7457, 0.2494, 0.7514], ["Ti", "2c", 0.746, 0.2494, 0.2569], ["O", "1a", 0.2659, 0, 0.2779], ["O", "1a", 0.2555, 0, 0.7286], ["O", "1a", 0.7152, 0, 0.2214], ["O", "1a", 0.7221, 0, 0.7913], ["O", "1b", 0.2204, 0.5, 0.2335], ["O", "1b", 0.2307, 0.5, 0.7716], ["O", "1b", 0.7686, 0.5, 0.289], ["O", "1b", 0.7609, 0.5, 0.7104], ["O", "2c", 0.0003, 0.2287, 0.2379], ["O", "2c", 0.2177, 0.2741, 0.5041], ["O", "2c", 0.2743, 0.2245, 0.0026], ["O", "2c", 0.4911, 0.2768, 0.2803], ["O", "2c", 0.495, 0.2689, 0.7249], ["O", "2c", 0.7289, 0.279, -0.0016], ["O", "2c", 0.7723, 0.2107, 0.5083], ["O", "2c", 0.9967, 0.2373, 0.7716]], "relaxed_in": "r²SCAN+U (U = 1.7 eV on Mn and 1.4 eV on Ti)", "starting_structure": "a calculated one from the Materials Project"}, "ground_state": {"method": "r²SCAN+U", "program": "dft", "energy_above_hull_meV_per_atom": 34}, "notes_on_the_results": {"notes": ["By their coarse meshes of k-points, the list's energies can be several meV off.", "Spins are opposed in all of the Mn1–Mn2 pairs at 3.76 Å and in all of the Mn1–Mn1 pairs at 3.78 Å. The pairs that O bridges at over 140° are Mn–O–Mn at 3.76 Å (163°) and 3.79 Å (159 to 169°), all opposed; and Mn–O–Mn at 3.82 Å (162°), all parallel.", "This is the lowest state found from 51 collinear starts. The list's distances and energies, per Mn, are from rougher runs with fewer k-points, on the structure relaxed from parallel spins. With the two compared states relaxed and with the full k-points, this state lies 28 meV per Mn below parallel spins. The order that is lowest in the list has no final run to set against this one, so the pattern of the opposed spins is in doubt. The list leaves out further states, from −23 up."]}}